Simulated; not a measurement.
{"formula": "Sr2AuSn", "space_group": "P2_1/m", "property": "Mössbauer parameters", "of": {"nucleus": "119Sn"}, "method": {"name": "r²SCAN", "program": "dft", "known_error": "In our tests its isomer shifts missed 27 measured ones by 0.12 mm/s on average, and its splittings were typically a quarter off, and too large for tin(II)."}, "notes": ["The parameters are for atoms at rest. Velocities are for the γ ray of 23.87 keV. The splitting has the sign of eQVzz, for the excited level's tabulated quadrupole moment Q of −132 mb (Stone, IAEA, INDC(NDS)-0833, 2021).", "The isomer shift is against CaSnO₃ or SnO₂, from the density at the nucleus by a straight line that is fitted to the measured shifts of 27 sites. How well it ranks similar crystals hasn't been tested.", "Spin–orbit coupling is left out, which can move the gradients at and beside Au and Sn. In our tests it moved some heavy elements' by next to nothing, and Bi's in Bi₂Se₃ by over half."], "structure": {"cell": {"a": 6.322, "b": 4.818, "c": 9.033, "beta": 109.52}, "sites": [["Sr", "2e", 0.1991, 0.25, 0.4225], ["Sr", "2e", 0.7222, 0.25, 0.9357], ["Au", "2e", 0.1619, 0.25, 0.7852], ["Sn", "2e", 0.6379, 0.25, 0.2863]], "relaxed_in": "r²SCAN", "starting_structure": "a calculated one from the Alexandria database"}, "values": {"sites": {"Sn": {"isomer_shift_mm_per_s": 1.95, "quadrupole_splitting_mm_per_s": 0.85, "Vzz_1e21_V_per_m2": -9.57, "asymmetry": 0.64, "Vzz_axis": "at 89° to its shortest bond (to Au)"}}}, "ground_state": {"method": "r²SCAN", "program": "dft", "energy_above_hull_meV_per_atom": 54, "magnetic_order": "none"}, "notes_on_the_results": {"notes": ["By Löwdin's projections, Sn's valence shell holds 1.38 s and 3.29 p electrons, of which the p orbital along the axis of Vzz holds 1.18 electrons, and the two across it 1.06 each on average. These counts move charge from anions to cations, so they compare only between sites with like neighbours, and to about 0.03 electron. In our tests an imbalance of under 0.2 electron followed the gradient poorly. In a few test crystals an s electron was worth about +3.6 mm/s of shift, and a p electron −0.4."]}, "run_times": {"this_property": ["r²SCAN single point with electric field gradients, 2 runs (8 atoms): 30 s (756 k-points) and 47 s (1,560 k-points) on 16 vCPUs (Intel Xeon).", "r²SCAN single point (8 atoms, 350 k-points): 21 s on 16 vCPUs (Intel Xeon).", "Together these used 26 vCPU-minutes."]}}